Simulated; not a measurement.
{"material": "amorphous Nb₀.₆Hf₀.₄O₁.₄N₀.₆ on 4H-SiC", "family": "amorphous insulators on GaN and silicon carbide", "design": {"channel": "4H-SiC", "host": "Nb", "guest": "Hf", "share": 0.4, "nitrogen": 0.3}, "what": "one periodic stack of partly crystallised Nb₀.₆Hf₀.₄O₁.₄N₀.₆ and 4H-SiC(0001), with two interfaces", "formula": "Hf13Nb19C120H24N23O51Si120", "method": "Quenched from the melt with the learned potential PET-MAD, and partly relaxed in r²SCAN with the channel's inner planes held. The barriers use this stack's line-up, HSE06 edges for the channel, and dielectric-dependent PBE0 edges for the vibrating glass. The channel is two mirrored halves, whose backs are capped with hydrogen and face each other across a gap.", "check_against_measurements": {"summary": "Barriers for holes were compared with 18 photoemission values from three groups, mostly of simple oxides on GaN. A change of insulator within one group's values was 0.63 eV off, against 1.03 eV for predicting no change, but among the metal oxides alone it was hardly better than predicting no change. Barriers for electrons failed the same check (1.6 eV off, no better than no change), and oxynitrides, the interface's own dipole and the other properties are unchecked.", "properties": {"barrier for holes": {"bar": "missed, with an error in a change of 0.63 eV, where 0.5 was allowed and predicting no change gives 1.03", "least_change_taken_as_resolved": "0.65 eV"}}, "failed": {"barrier for electrons": "an error in a change of 1.63 eV, against a bar of 0.50 and 1.60 for predicting no change"}}, "known_limit": "Against 12 measured cases on GaN and SiC, ten of this method's conduction edges were within about 0.8 eV, as often high as low. MgO's was about 3 eV too low, and that of an oxide of Al and Ti 1.5 eV too high. So a change in the barrier for electrons between insulators was no better than predicting none.", "caveats": ["By our own rule, a cell is partly crystallised if its cations' strongest Bragg peak is over half a perfect crystal's. Glassy ones have 0.15 to 0.4 of it, and some lie between.", "The hybrid's gaps of these glasses can miss those of real films by about 2 eV either way. Silica's is 9.9 eV against a measured 8.9 (Afanas'ev and Stesmans, 2000), and MgO's barriers on GaN are 2.3 eV for holes and 0.1 for electrons, against a measured 1.2 and 2.8 (Supardan and colleagues, 2019)."], "quench_ps": 13.8, "partly_crystallised": true, "strongest_bragg_peak_of_the_cations": 0.522, "barriers_ev": {"electrons": -0.771, "holes": 1.049}, "r2scan_gap_at_one_k_point_ev": 1.651, "largest_force_left_ev_angstrom": 0.288, "structure_from_learned_potential": {"lattice_angstrom": [[9.228, 5.328, 0.0], [-9.228, 5.328, 0.0], [0.0, 0.0, 43.715]], "sites_fractional": [["Si", 0.0003, 0.4987, 0.6249], ["Si", 0.1704, 0.8346, 0.6266], ["Si", 0.9945, 0.9982, 0.6275], ["Si", 0.1648, 0.332, 0.6269], ["Si", 0.3345, 0.6638, 0.629], ["Si", 0.3307, 0.1643, 0.6286], ["Si", 0.5034, 0.5021, 0.6283], ["Si", 0.6648, 0.8346, 0.6262], ["Si", 0.5001, 0.0043, 0.6285], ["Si", 0.6691, 0.3339, 0.625], ["Si", 0.8353, 0.6666, 0.626], ["Si", 0.8331, 0.1654, 0.626], ["C", 0.1695, 0.667, 0.6131], ["C", 0.3345, 0.0019, 0.6126], ["C", 0.1649, 0.1647, 0.6139], ["C", 0.3351, 0.4992, 0.6135], ["C", 0.4967, 0.834, 0.6139], ["C", 0.4982, 0.3327, 0.6138], ["C", 0.6676, 0.668, 0.6127], ["C", 0.8313, 0.9989, 0.6117], ["C", 0.6663, 0.1657, 0.6122], ["C", 0.835, 0.5009, 0.6113], ["C", 0.0021, 0.8344, 0.6135], ["C", 0.9994, 0.3317, 0.6117], ["Si", 0.1679, 0.6671, 0.5694], ["Si", 0.3338, 0.0007, 0.5695], ["Si", 0.1664, 0.1662, 0.5699], ["Si", 0.334, 0.5002, 0.5698], ["Si", 0.4988, 0.8334, 0.5699], ["Si", 0.4989, 0.333, 0.5698], ["Si", 0.6664, 0.6667, 0.5694], ["Si", 0.8329, 0.9997, 0.569], ["Si", 0.6662, 0.1659, 0.5692], ["Si", 0.8336, 0.5001, 0.5686], ["Si", 0.0005, 0.8338, 0.5696], ["Si", 0.9997, 0.3327, 0.5689], ["C", 0.1667, 0.5, 0.555], ["C", 0.3333, 0.8333, 0.555], ["C", 0.1667, 1.0, 0.555], ["C", 0.3333, 0.3333, 0.555], ["C", 0.5, 0.6667, 0.555], ["C", 0.5, 0.1667, 0.555], ["C", 0.6667, 0.5, 0.555], ["C", 0.8333, 0.8333, 0.555], ["C", 0.6667, 1.0, 0.555], ["C", 0.8333, 0.3333, 0.555], ["C", 0.0, 0.6667, 0.555], ["C", 0.0, 0.1667, 0.555], ["Si", 0.1667, 0.5, 0.5117], ["Si", 0.3333, 0.8333, 0.5117], ["Si", 0.1667, 1.0, 0.5117], ["Si", 0.3333, 0.3333, 0.5117], ["Si", 0.5, 0.6667, 0.5117], ["Si", 0.5, 0.1667, 0.5117], ["Si", 0.6667, 0.5, 0.5117], ["Si", 0.8333, 0.8333, 0.5117], ["Si", 0.6667, 1.0, 0.5117], ["Si", 0.8333, 0.3333, 0.5117], ["Si", 0.0, 0.6667, 0.5117], ["Si", 0.0, 0.1667, 0.5117], ["C", 0.1667, 0.6667, 0.4973], ["C", 0.3333, 0.0, 0.4973], ["C", 0.1667, 0.1667, 0.4973], ["C", 0.3333, 0.5, 0.4973], ["C", 0.5, 0.8333, 0.4973], ["C", 0.5, 0.3333, 0.4973], ["C", 0.6667, 0.6667, 0.4973], ["C", 0.8333, 0.0, 0.4973], ["C", 0.6667, 0.1667, 0.4973], ["C", 0.8333, 0.5, 0.4973], ["C", 0.0, 0.8333, 0.4973], ["C", 0.0, 0.3333, 0.4973], ["Si", 0.1667, 0.6667, 0.4541], ["Si", 0.3333, 0.0, 0.4541], ["Si", 0.1667, 0.1667, 0.4541], ["Si", 0.3333, 0.5, 0.4541], ["Si", 0.5, 0.8333, 0.4541], ["Si", 0.5, 0.3333, 0.4541], ["Si", 0.6667, 0.6667, 0.4541], ["Si", 0.8333, 0.0, 0.4541], ["Si", 0.6667, 0.1667, 0.4541], ["Si", 0.8333, 0.5, 0.4541], ["Si", 0.0, 0.8333, 0.4541], ["Si", 0.0, 0.3333, 0.4541], ["C", 1.0, 0.5, 0.4398], ["C", 0.1667, 0.8333, 0.4398], ["C", 0.0, 0.0, 0.4398], ["C", 0.1667, 0.3333, 0.4398], ["C", 0.3333, 0.6667, 0.4398], ["C", 0.3333, 0.1667, 0.4398], ["C", 0.5, 0.5, 0.4398], ["C", 0.6667, 0.8333, 0.4398], ["C", 0.5, 1.0, 0.4398], ["C", 0.6667, 0.3333, 0.4398], ["C", 0.8333, 0.6667, 0.4398], ["C", 0.8333, 0.1667, 0.4398], ["Si", 1.0, 0.5, 0.3965], ["Si", 0.1667, 0.8333, 0.3965], ["Si", 0.0, 0.0, 0.3965], ["Si", 0.1667, 0.3333, 0.3965], ["Si", 0.3333, 0.6667, 0.3965], ["Si", 0.3333, 0.1667, 0.3965], ["Si", 0.5, 0.5, 0.3965], ["Si", 0.6667, 0.8333, 0.3965], ["Si", 0.5, 1.0, 0.3965], ["Si", 0.6667, 0.3333, 0.3965], ["Si", 0.8333, 0.6667, 0.3965], ["Si", 0.8333, 0.1667, 0.3965], ["C", 0.1667, 0.6667, 0.3821], ["C", 0.3333, 0.0, 0.3821], ["C", 0.1667, 0.1667, 0.3821], ["C", 0.3333, 0.5, 0.3821], ["C", 0.5, 0.8333, 0.3821], ["C", 0.5, 0.3333, 0.3821], ["C", 0.6667, 0.6667, 0.3821], ["C", 0.8333, 0.0, 0.3821], ["C", 0.6667, 0.1667, 0.3821], ["C", 0.8333, 0.5, 0.3821], ["C", 0.0, 0.8333, 0.3821], ["C", 0.0, 0.3333, 0.3821], ["H", 0.1667, 0.6667, 0.3576], ["H", 0.3333, 0.0, 0.3576], ["H", 0.1667, 0.1667, 0.3576], ["H", 0.3333, 0.5, 0.3576], ["H", 0.5, 0.8333, 0.3576], ["H", 0.5, 0.3333, 0.3576], ["H", 0.6667, 0.6667, 0.3576], ["H", 0.8333, 0.0, 0.3576], ["H", 0.6667, 0.1667, 0.3576], ["H", 0.8333, 0.5, 0.3576], ["H", 0.0, 0.8333, 0.3576], ["H", 0.0, 0.3333, 0.3576], ["Si", 0.9998, 0.503, 0.9981], ["Si", 0.1652, 0.8369, 0.9985], ["Si", 0.9996, 0.0054, 0.0002], ["Si", 0.1666, 0.3358, 0.0006], ["Si", 0.3304, 0.6653, 0.9996], ["Si", 0.3304, 0.1699, 0.0002], ["Si", 0.4994, 0.5016, 0.001], ["Si", 0.6676, 0.838, 0.0007], ["Si", 0.5009, 0.0027, 0.9999], ["Si", 0.6646, 0.3367, 0.9997], ["Si", 0.8323, 0.6656, 0.9972], ["Si", 0.8327, 0.1718, 0.9998], ["C", 0.1665, 0.6695, 0.0138], ["C", 0.3335, 0.0033, 0.0133], ["C", 0.1654, 0.1691, 0.0153], ["C", 0.3331, 0.5014, 0.0149], ["C", 0.4978, 0.8338, 0.0142], ["C", 0.4981, 0.3348, 0.0146], ["C", 0.6679, 0.6692, 0.0137], ["C", 0.8331, 0.0044, 0.0143], ["C", 0.6659, 0.1703, 0.0143], ["C", 0.8329, 0.5017, 0.0136], ["C", 0.9965, 0.8352, 0.0131], ["C", 0.9999, 0.3367, 0.0139], ["Si", 0.1665, 0.6671, 0.057], ["Si", 0.3332, 0.0003, 0.057], ["Si", 0.1664, 0.1669, 0.0579], ["Si", 0.3332, 0.5002, 0.0578], ["Si", 0.4992, 0.8332, 0.0574], ["Si", 0.4996, 0.3334, 0.0577], ["Si", 0.6676, 0.6672, 0.0572], ["Si", 0.8335, 0.0008, 0.0576], ["Si", 0.6667, 0.1676, 0.0574], ["Si", 0.8336, 0.5006, 0.0569], ["Si", 0.9989, 0.8331, 0.0568], ["Si", 0.9998, 0.3342, 0.0572], ["C", 0.1667, 0.5, 0.0719], ["C", 0.3333, 0.8333, 0.0719], ["C", 0.1667, 1.0, 0.0719], ["C", 0.3333, 0.3333, 0.0719], ["C", 0.5, 0.6667, 0.0719], ["C", 0.5, 0.1667, 0.0719], ["C", 0.6667, 0.5, 0.0719], ["C", 0.8333, 0.8333, 0.0719], ["C", 0.6667, 1.0, 0.0719], ["C", 0.8333, 0.3333, 0.0719], ["C", 0.0, 0.6667, 0.0719], ["C", 0.0, 0.1667, 0.0719], ["Si", 0.1667, 0.5, 0.1152], ["Si", 0.3333, 0.8333, 0.1152], ["Si", 0.1667, 1.0, 0.1152], ["Si", 0.3333, 0.3333, 0.1152], ["Si", 0.5, 0.6667, 0.1152], ["Si", 0.5, 0.1667, 0.1152], ["Si", 0.6667, 0.5, 0.1152], ["Si", 0.8333, 0.8333, 0.1152], ["Si", 0.6667, 1.0, 0.1152], ["Si", 0.8333, 0.3333, 0.1152], ["Si", 0.0, 0.6667, 0.1152], ["Si", 0.0, 0.1667, 0.1152], ["C", 0.1667, 0.6667, 0.1296], ["C", 0.3333, 0.0, 0.1296], ["C", 0.1667, 0.1667, 0.1296], ["C", 0.3333, 0.5, 0.1296], ["C", 0.5, 0.8333, 0.1296], ["C", 0.5, 0.3333, 0.1296], ["C", 0.6667, 0.6667, 0.1296], ["C", 0.8333, 0.0, 0.1296], ["C", 0.6667, 0.1667, 0.1296], ["C", 0.8333, 0.5, 0.1296], ["C", 0.0, 0.8333, 0.1296], ["C", 0.0, 0.3333, 0.1296], ["Si", 0.1667, 0.6667, 0.1728], ["Si", 0.3333, 0.0, 0.1728], ["Si", 0.1667, 0.1667, 0.1728], ["Si", 0.3333, 0.5, 0.1728], ["Si", 0.5, 0.8333, 0.1728], ["Si", 0.5, 0.3333, 0.1728], ["Si", 0.6667, 0.6667, 0.1728], ["Si", 0.8333, 0.0, 0.1728], ["Si", 0.6667, 0.1667, 0.1728], ["Si", 0.8333, 0.5, 0.1728], ["Si", 0.0, 0.8333, 0.1728], ["Si", 0.0, 0.3333, 0.1728], ["C", 1.0, 0.5, 0.1871], ["C", 0.1667, 0.8333, 0.1871], ["C", 0.0, 0.0, 0.1871], ["C", 0.1667, 0.3333, 0.1871], ["C", 0.3333, 0.6667, 0.1871], ["C", 0.3333, 0.1667, 0.1871], ["C", 0.5, 0.5, 0.1871], ["C", 0.6667, 0.8333, 0.1871], ["C", 0.5, 1.0, 0.1871], ["C", 0.6667, 0.3333, 0.1871], ["C", 0.8333, 0.6667, 0.1871], ["C", 0.8333, 0.1667, 0.1871], ["Si", 1.0, 0.5, 0.2304], ["Si", 0.1667, 0.8333, 0.2304], ["Si", 0.0, 0.0, 0.2304], ["Si", 0.1667, 0.3333, 0.2304], ["Si", 0.3333, 0.6667, 0.2304], ["Si", 0.3333, 0.1667, 0.2304], ["Si", 0.5, 0.5, 0.2304], ["Si", 0.6667, 0.8333, 0.2304], ["Si", 0.5, 1.0, 0.2304], ["Si", 0.6667, 0.3333, 0.2304], ["Si", 0.8333, 0.6667, 0.2304], ["Si", 0.8333, 0.1667, 0.2304], ["C", 0.1667, 0.6667, 0.2448], ["C", 0.3333, 0.0, 0.2448], ["C", 0.1667, 0.1667, 0.2448], ["C", 0.3333, 0.5, 0.2448], ["C", 0.5, 0.8333, 0.2448], ["C", 0.5, 0.3333, 0.2448], ["C", 0.6667, 0.6667, 0.2448], ["C", 0.8333, 0.0, 0.2448], ["C", 0.6667, 0.1667, 0.2448], ["C", 0.8333, 0.5, 0.2448], ["C", 0.0, 0.8333, 0.2448], ["C", 0.0, 0.3333, 0.2448], ["H", 0.1667, 0.6667, 0.2693], ["H", 0.3333, 0.0, 0.2693], ["H", 0.1667, 0.1667, 0.2693], ["H", 0.3333, 0.5, 0.2693], ["H", 0.5, 0.8333, 0.2693], ["H", 0.5, 0.3333, 0.2693], ["H", 0.6667, 0.6667, 0.2693], ["H", 0.8333, 0.0, 0.2693], ["H", 0.6667, 0.1667, 0.2693], ["H", 0.8333, 0.5, 0.2693], ["H", 0.0, 0.8333, 0.2693], ["H", 0.0, 0.3333, 0.2693], ["O", 0.8088, 0.5986, 0.7224], ["O", 0.1592, 0.6584, 0.9114], ["O", 0.1566, 0.6246, 0.7174], ["Nb", 0.5208, 0.6869, 0.6925], ["O", 0.2171, 0.8779, 0.79], ["O", 0.8313, 0.6521, 0.6632], ["N", 0.6127, 0.3164, 0.7212], ["O", 0.314, 0.1795, 0.9628], ["N", 0.7007, 0.0521, 0.7189], ["O", 0.9673, 0.3928, 0.894], ["O", 0.8397, 0.0677, 0.9043], ["Nb", 0.146, 0.4891, 0.6895], ["O", 0.2973, 0.1872, 0.7387], ["N", 0.6936, 0.3327, 0.8405], ["Nb", 0.9987, 0.8807, 0.8734], ["O", 0.7405, 0.7966, 0.7153], ["Hf", 0.5681, 0.9632, 0.7569], ["Hf", 0.9162, 0.8111, 0.7395], ["O", 0.1901, 0.8457, 0.6645], ["N", 0.5301, 0.7613, 0.8514], ["O", 0.5294, 0.0865, 0.7907], ["O", 0.4779, 0.7473, 0.7336], ["Hf", 0.8867, 0.4932, 0.8643], ["O", 0.8224, 0.1725, 0.9624], ["Nb", 0.7256, 0.2124, 0.6942], ["Nb", 0.6814, 0.4939, 0.6867], ["N", 0.2634, 0.4735, 0.8342], ["O", 0.4452, 0.2968, 0.9097], ["N", 0.4349, 0.0043, 0.8562], ["Nb", 0.6716, 0.0528, 0.9332], ["N", 0.0092, 0.5125, 0.9591], ["O", 0.4994, 0.5182, 0.732], ["Nb", 0.9715, 0.2163, 0.8794], ["N", 0.6194, 0.1314, 0.9012], ["O", 0.648, 0.3435, 0.9624], ["Nb", 0.1252, 0.2043, 0.744], ["O", 0.4016, 0.3971, 0.7864], ["N", 0.9737, 0.0409, 0.7273], ["Nb", 0.6171, 0.4851, 0.8158], ["O", 0.5179, 0.8135, 0.7901], ["Hf", 0.5129, 0.6828, 0.9367], ["O", 0.3872, 0.9495, 0.7318], ["Nb", 0.992, 0.7654, 0.8056], ["O", 0.8219, 0.6069, 0.8269], ["O", 0.7551, 0.0466, 0.7835], ["O", 0.3475, 0.5669, 0.9039], ["Hf", 0.0955, 0.4851, 0.8091], ["N", 0.3741, 0.1955, 0.8299], ["O", 0.241, 0.603, 0.7756], ["Nb", 0.6098, 0.443, 0.9294], ["O", 0.9645, 0.9907, 0.6644], ["N", 0.8237, 0.1548, 0.6656], ["Hf", 0.1397, 0.4765, 0.9284], ["O", 0.8293, 0.6477, 0.9594], ["O", 0.1168, 0.0163, 0.9055], ["Nb", 0.4204, 0.571, 0.8638], ["N", 0.6202, 0.6482, 0.8006], ["O", 0.5111, 0.4561, 0.8543], ["N", 0.4901, 0.0226, 0.6686], ["N", 0.9818, 0.6594, 0.7677], ["Nb", 0.5748, 0.9518, 0.87], ["Hf", 0.231, 0.2712, 0.8225], ["Nb", 0.4882, 0.3476, 0.7469], ["O", 0.1695, 0.3365, 0.963], ["O", 0.0145, 0.5003, 0.6624], ["O", 0.1239, 0.9051, 0.8394], ["O", 0.649, 0.3991, 0.7775], ["O", 0.8416, 0.8566, 0.8503], ["O", 0.3323, 0.6445, 0.962], ["Hf", 0.4389, 0.6138, 0.7718], ["O", 0.8911, 0.3653, 0.7154], ["Hf", 0.7553, 0.2065, 0.8132], ["O", 0.164, 0.3716, 0.7239], ["Hf", 0.7226, 0.8752, 0.8141], ["N", 0.3378, 0.6403, 0.67], ["O", 0.1156, 0.8721, 0.7238], ["Nb", 0.8228, 0.9902, 0.6939], ["N", 0.9018, 0.8571, 0.7867], ["O", 0.0597, 0.6139, 0.8334], ["O", 0.665, 0.845, 0.9632], ["O", 0.7197, 0.4229, 0.8979], ["Hf", 0.1958, 0.7685, 0.7494], ["Hf", 0.5345, 0.2371, 0.8731], ["O", 0.0691, 0.1508, 0.8512], ["O", 0.0102, 0.0342, 0.9625], ["Nb", 0.3276, 0.9941, 0.69], ["Nb", 0.1616, 0.1584, 0.9359], ["N", 0.1499, 0.8355, 0.96], ["O", 0.157, 0.3414, 0.6639], ["N", 0.6834, 0.3429, 0.664], ["O", 0.5071, 0.5093, 0.963], ["O", 0.101, 0.2335, 0.7861], ["N", 0.1303, 0.2822, 0.9071], ["N", 0.5273, 0.5197, 0.6689], ["N", 0.9486, 0.7017, 0.8895], ["Nb", 0.0264, 0.6846, 0.936], ["Nb", 0.3594, 0.0218, 0.8187], ["O", 0.9483, 0.3239, 0.8389], ["O", 0.9026, 0.3685, 0.7834], ["O", 0.5615, 0.8624, 0.9117], ["O", 0.6154, 0.6087, 0.9106], ["O", 0.5212, 0.0097, 0.9627], ["Hf", 0.8322, 0.4528, 0.7497], ["N", 0.7334, 0.0484, 0.8437], ["O", 0.3177, 0.1456, 0.6668], ["N", 0.6495, 0.8341, 0.6658]]}, "structure_after_r2scan": {"lattice_angstrom": [[9.228, 5.328, 0.0], [-9.228, 5.328, 0.0], [0.0, 0.0, 43.715]], "sites_fractional": [["Si", 0.0017, 0.4998, 0.6251], ["Si", 0.1718, 0.8342, 0.6265], ["Si", 0.9972, 0.9997, 0.6273], ["Si", 0.1662, 0.3347, 0.6275], ["Si", 0.3386, 0.6657, 0.6285], ["Si", 0.3314, 0.1634, 0.6288], ["Si", 0.5043, 0.501, 0.6286], ["Si", 0.6676, 0.8349, 0.6268], ["Si", 0.5011, 0.0044, 0.6289], ["Si", 0.6713, 0.3351, 0.6257], ["Si", 0.8354, 0.666, 0.6262], ["Si", 0.8346, 0.1652, 0.6264], ["C", 0.171, 0.6674, 0.6132], ["C", 0.3353, 0.0017, 0.6128], ["C", 0.167, 0.1669, 0.6143], ["C", 0.3361, 0.4988, 0.6135], ["C", 0.5004, 0.8363, 0.6138], ["C", 0.4993, 0.3315, 0.6141], ["C", 0.6684, 0.6675, 0.6126], ["C", 0.8335, 0.9994, 0.6118], ["C", 0.6677, 0.1664, 0.6126], ["C", 0.8364, 0.5015, 0.6113], ["C", 0.0033, 0.8344, 0.6137], ["C", 0.0005, 0.3325, 0.6119], ["Si", 0.168, 0.667, 0.5695], ["Si", 0.3341, 0.0006, 0.5695], ["Si", 0.1669, 0.1668, 0.57], ["Si", 0.3341, 0.4998, 0.5699], ["Si", 0.4998, 0.8341, 0.57], ["Si", 0.4991, 0.3327, 0.57], ["Si", 0.6665, 0.6666, 0.5695], ["Si", 0.8331, 0.9997, 0.5691], ["Si", 0.6664, 0.166, 0.5694], ["Si", 0.8337, 0.5001, 0.5688], ["Si", 0.0005, 0.8335, 0.5697], ["Si", 0.9998, 0.3327, 0.5691], ["C", 0.1667, 0.5, 0.555], ["C", 0.3333, 0.8333, 0.555], ["C", 0.1667, 1.0, 0.555], ["C", 0.3333, 0.3333, 0.555], ["C", 0.5, 0.6667, 0.555], ["C", 0.5, 0.1667, 0.555], ["C", 0.6667, 0.5, 0.555], ["C", 0.8333, 0.8333, 0.555], ["C", 0.6667, 1.0, 0.555], ["C", 0.8333, 0.3333, 0.555], ["C", 0.0, 0.6667, 0.555], ["C", 0.0, 0.1667, 0.555], ["Si", 0.1667, 0.5, 0.5117], ["Si", 0.3333, 0.8333, 0.5117], ["Si", 0.1667, 1.0, 0.5117], ["Si", 0.3333, 0.3333, 0.5117], ["Si", 0.5, 0.6667, 0.5117], ["Si", 0.5, 0.1667, 0.5117], ["Si", 0.6667, 0.5, 0.5117], ["Si", 0.8333, 0.8333, 0.5117], ["Si", 0.6667, 1.0, 0.5117], ["Si", 0.8333, 0.3333, 0.5117], ["Si", 0.0, 0.6667, 0.5117], ["Si", 0.0, 0.1667, 0.5117], ["C", 0.1667, 0.6667, 0.4973], ["C", 0.3333, 0.0, 0.4973], ["C", 0.1667, 0.1667, 0.4973], ["C", 0.3333, 0.5, 0.4973], ["C", 0.5, 0.8333, 0.4973], ["C", 0.5, 0.3333, 0.4973], ["C", 0.6667, 0.6667, 0.4973], ["C", 0.8333, 0.0, 0.4973], ["C", 0.6667, 0.1667, 0.4973], ["C", 0.8333, 0.5, 0.4973], ["C", 0.0, 0.8333, 0.4973], ["C", 0.0, 0.3333, 0.4973], ["Si", 0.1667, 0.6667, 0.4541], ["Si", 0.3333, 0.0, 0.4541], ["Si", 0.1667, 0.1667, 0.4541], ["Si", 0.3333, 0.5, 0.4541], ["Si", 0.5, 0.8333, 0.4541], ["Si", 0.5, 0.3333, 0.4541], ["Si", 0.6667, 0.6667, 0.4541], ["Si", 0.8333, 0.0, 0.4541], ["Si", 0.6667, 0.1667, 0.4541], ["Si", 0.8333, 0.5, 0.4541], ["Si", 0.0, 0.8333, 0.4541], ["Si", 0.0, 0.3333, 0.4541], ["C", 1.0, 0.5, 0.4398], ["C", 0.1667, 0.8333, 0.4398], ["C", 0.0, 0.0, 0.4398], ["C", 0.1667, 0.3333, 0.4398], ["C", 0.3333, 0.6667, 0.4398], ["C", 0.3333, 0.1667, 0.4398], ["C", 0.5, 0.5, 0.4398], ["C", 0.6667, 0.8333, 0.4398], ["C", 0.5, 1.0, 0.4398], ["C", 0.6667, 0.3333, 0.4398], ["C", 0.8333, 0.6667, 0.4398], ["C", 0.8333, 0.1667, 0.4398], ["Si", 1.0, 0.5, 0.3965], ["Si", 0.1667, 0.8333, 0.3965], ["Si", 0.0, 0.0, 0.3965], ["Si", 0.1667, 0.3333, 0.3965], ["Si", 0.3333, 0.6667, 0.3965], ["Si", 0.3333, 0.1667, 0.3965], ["Si", 0.5, 0.5, 0.3965], ["Si", 0.6667, 0.8333, 0.3965], ["Si", 0.5, 1.0, 0.3965], ["Si", 0.6667, 0.3333, 0.3965], ["Si", 0.8333, 0.6667, 0.3965], ["Si", 0.8333, 0.1667, 0.3965], ["C", 0.1667, 0.6667, 0.3821], ["C", 0.3333, 0.0, 0.3821], ["C", 0.1667, 0.1667, 0.3821], ["C", 0.3333, 0.5, 0.3821], ["C", 0.5, 0.8333, 0.3821], ["C", 0.5, 0.3333, 0.3821], ["C", 0.6667, 0.6667, 0.3821], ["C", 0.8333, 0.0, 0.3821], ["C", 0.6667, 0.1667, 0.3821], ["C", 0.8333, 0.5, 0.3821], ["C", 0.0, 0.8333, 0.3821], ["C", 0.0, 0.3333, 0.3821], ["H", 0.1667, 0.6667, 0.3576], ["H", 0.3333, 0.0, 0.3576], ["H", 0.1667, 0.1667, 0.3576], ["H", 0.3333, 0.5, 0.3576], ["H", 0.5, 0.8333, 0.3576], ["H", 0.5, 0.3333, 0.3576], ["H", 0.6667, 0.6667, 0.3576], ["H", 0.8333, 0.0, 0.3576], ["H", 0.6667, 0.1667, 0.3576], ["H", 0.8333, 0.5, 0.3576], ["H", 0.0, 0.8333, 0.3576], ["H", 0.0, 0.3333, 0.3576], ["Si", 0.9996, 0.4987, 0.9979], ["Si", 0.1645, 0.8317, 0.9983], ["Si", 0.998, 0.0008, 0.0007], ["Si", 0.1661, 0.3331, 0.0002], ["Si", 0.3296, 0.6629, 0.9998], ["Si", 0.3305, 0.1678, 0.0003], ["Si", 0.4999, 0.4989, 0.0008], ["Si", 0.665, 0.8333, 0.0005], ["Si", 0.4993, 0.0001, 0.0004], ["Si", 0.6637, 0.3339, 0.9998], ["Si", 0.8324, 0.6641, 0.9984], ["Si", 0.8318, 0.1672, 0.9997], ["C", 0.1654, 0.6659, 0.0137], ["C", 0.3317, 0.0001, 0.0131], ["C", 0.1645, 0.1664, 0.015], ["C", 0.3331, 0.4988, 0.0145], ["C", 0.497, 0.8317, 0.0142], ["C", 0.4979, 0.3326, 0.0146], ["C", 0.6673, 0.6666, 0.0137], ["C", 0.8313, 0.0001, 0.0142], ["C", 0.6657, 0.168, 0.0141], ["C", 0.8327, 0.4989, 0.0135], ["C", 0.9976, 0.8328, 0.0133], ["C", 0.999, 0.3329, 0.0136], ["Si", 0.1663, 0.6665, 0.057], ["Si", 0.3327, 0.9996, 0.0571], ["Si", 0.1663, 0.1667, 0.0578], ["Si", 0.3332, 0.4996, 0.0576], ["Si", 0.499, 0.8327, 0.0575], ["Si", 0.4995, 0.3331, 0.0577], ["Si", 0.6673, 0.6667, 0.0573], ["Si", 0.833, 0.0001, 0.0575], ["Si", 0.6667, 0.1673, 0.0574], ["Si", 0.8336, 0.4998, 0.057], ["Si", 0.9993, 0.8328, 0.057], ["Si", 0.9997, 0.3334, 0.0571], ["C", 0.1667, 0.5, 0.0719], ["C", 0.3333, 0.8333, 0.0719], ["C", 0.1667, 1.0, 0.0719], ["C", 0.3333, 0.3333, 0.0719], ["C", 0.5, 0.6667, 0.0719], ["C", 0.5, 0.1667, 0.0719], ["C", 0.6667, 0.5, 0.0719], ["C", 0.8333, 0.8333, 0.0719], ["C", 0.6667, 1.0, 0.0719], ["C", 0.8333, 0.3333, 0.0719], ["C", 0.0, 0.6667, 0.0719], ["C", 0.0, 0.1667, 0.0719], ["Si", 0.1667, 0.5, 0.1152], ["Si", 0.3333, 0.8333, 0.1152], ["Si", 0.1667, 1.0, 0.1152], ["Si", 0.3333, 0.3333, 0.1152], ["Si", 0.5, 0.6667, 0.1152], ["Si", 0.5, 0.1667, 0.1152], ["Si", 0.6667, 0.5, 0.1152], ["Si", 0.8333, 0.8333, 0.1152], ["Si", 0.6667, 1.0, 0.1152], ["Si", 0.8333, 0.3333, 0.1152], ["Si", 0.0, 0.6667, 0.1152], ["Si", 0.0, 0.1667, 0.1152], ["C", 0.1667, 0.6667, 0.1296], ["C", 0.3333, 0.0, 0.1296], ["C", 0.1667, 0.1667, 0.1296], ["C", 0.3333, 0.5, 0.1296], ["C", 0.5, 0.8333, 0.1296], ["C", 0.5, 0.3333, 0.1296], ["C", 0.6667, 0.6667, 0.1296], ["C", 0.8333, 0.0, 0.1296], ["C", 0.6667, 0.1667, 0.1296], ["C", 0.8333, 0.5, 0.1296], ["C", 0.0, 0.8333, 0.1296], ["C", 0.0, 0.3333, 0.1296], ["Si", 0.1667, 0.6667, 0.1728], ["Si", 0.3333, 0.0, 0.1728], ["Si", 0.1667, 0.1667, 0.1728], ["Si", 0.3333, 0.5, 0.1728], ["Si", 0.5, 0.8333, 0.1728], ["Si", 0.5, 0.3333, 0.1728], ["Si", 0.6667, 0.6667, 0.1728], ["Si", 0.8333, 0.0, 0.1728], ["Si", 0.6667, 0.1667, 0.1728], ["Si", 0.8333, 0.5, 0.1728], ["Si", 0.0, 0.8333, 0.1728], ["Si", 0.0, 0.3333, 0.1728], ["C", 1.0, 0.5, 0.1871], ["C", 0.1667, 0.8333, 0.1871], ["C", 0.0, 0.0, 0.1871], ["C", 0.1667, 0.3333, 0.1871], ["C", 0.3333, 0.6667, 0.1871], ["C", 0.3333, 0.1667, 0.1871], ["C", 0.5, 0.5, 0.1871], ["C", 0.6667, 0.8333, 0.1871], ["C", 0.5, 1.0, 0.1871], ["C", 0.6667, 0.3333, 0.1871], ["C", 0.8333, 0.6667, 0.1871], ["C", 0.8333, 0.1667, 0.1871], ["Si", 1.0, 0.5, 0.2304], ["Si", 0.1667, 0.8333, 0.2304], ["Si", 0.0, 0.0, 0.2304], ["Si", 0.1667, 0.3333, 0.2304], ["Si", 0.3333, 0.6667, 0.2304], ["Si", 0.3333, 0.1667, 0.2304], ["Si", 0.5, 0.5, 0.2304], ["Si", 0.6667, 0.8333, 0.2304], ["Si", 0.5, 1.0, 0.2304], ["Si", 0.6667, 0.3333, 0.2304], ["Si", 0.8333, 0.6667, 0.2304], ["Si", 0.8333, 0.1667, 0.2304], ["C", 0.1667, 0.6667, 0.2448], ["C", 0.3333, 0.0, 0.2448], ["C", 0.1667, 0.1667, 0.2448], ["C", 0.3333, 0.5, 0.2448], ["C", 0.5, 0.8333, 0.2448], ["C", 0.5, 0.3333, 0.2448], ["C", 0.6667, 0.6667, 0.2448], ["C", 0.8333, 0.0, 0.2448], ["C", 0.6667, 0.1667, 0.2448], ["C", 0.8333, 0.5, 0.2448], ["C", 0.0, 0.8333, 0.2448], ["C", 0.0, 0.3333, 0.2448], ["H", 0.1667, 0.6667, 0.2693], ["H", 0.3333, 0.0, 0.2693], ["H", 0.1667, 0.1667, 0.2693], ["H", 0.3333, 0.5, 0.2693], ["H", 0.5, 0.8333, 0.2693], ["H", 0.5, 0.3333, 0.2693], ["H", 0.6667, 0.6667, 0.2693], ["H", 0.8333, 0.0, 0.2693], ["H", 0.6667, 0.1667, 0.2693], ["H", 0.8333, 0.5, 0.2693], ["H", 0.0, 0.8333, 0.2693], ["H", 0.0, 0.3333, 0.2693], ["O", 0.8253, 0.5854, 0.7231], ["O", 0.0975, 0.6031, 0.9038], ["O", 0.1718, 0.6015, 0.7153], ["Nb", 0.5162, 0.6805, 0.6907], ["O", 0.248, 0.8594, 0.7885], ["O", 0.8311, 0.6492, 0.6636], ["N", 0.6314, 0.2987, 0.7224], ["O", 0.3193, 0.1794, 0.9628], ["N", 0.7138, 0.0434, 0.7196], ["O", 0.9525, 0.3511, 0.8897], ["O", 0.8149, 0.0323, 0.8998], ["Nb", 0.0854, 0.4319, 0.694], ["O", 0.3184, 0.1649, 0.7345], ["N", 0.7317, 0.3317, 0.8418], ["Nb", 0.0351, 0.8967, 0.8712], ["O", 0.7584, 0.7895, 0.7163], ["Hf", 0.5859, 0.9504, 0.7582], ["Hf", 0.9354, 0.8002, 0.7385], ["O", 0.1969, 0.8461, 0.6646], ["N", 0.5577, 0.7523, 0.8535], ["O", 0.5512, 0.0773, 0.7895], ["O", 0.4847, 0.73, 0.7346], ["Hf", 0.9249, 0.5192, 0.8703], ["O", 0.8215, 0.1624, 0.962], ["Nb", 0.6876, 0.1672, 0.6911], ["Nb", 0.6871, 0.4939, 0.688], ["N", 0.2942, 0.4657, 0.8341], ["O", 0.4558, 0.2793, 0.907], ["N", 0.48, 0.0004, 0.854], ["Nb", 0.6627, 0.0389, 0.9348], ["N", 0.0063, 0.5026, 0.9584], ["O", 0.5253, 0.498, 0.732], ["Nb", 0.966, 0.1848, 0.8753], ["N", 0.6311, 0.1277, 0.9024], ["O", 0.6466, 0.3392, 0.9624], ["Nb", 0.1469, 0.1829, 0.7445], ["O", 0.4112, 0.3772, 0.7844], ["N", 0.9944, 0.0242, 0.7265], ["Nb", 0.656, 0.4834, 0.8169], ["O", 0.541, 0.7983, 0.7908], ["Hf", 0.4978, 0.6693, 0.9367], ["O", 0.4039, 0.9368, 0.7301], ["Nb", 0.0224, 0.7541, 0.8039], ["O", 0.8548, 0.6112, 0.829], ["O", 0.7765, 0.0332, 0.7825], ["O", 0.3301, 0.5543, 0.9029], ["Hf", 0.1205, 0.475, 0.8105], ["N", 0.3991, 0.1825, 0.8302], ["O", 0.2607, 0.5878, 0.7753], ["Nb", 0.6031, 0.4269, 0.9284], ["O", 0.9754, 0.9941, 0.6643], ["N", 0.8251, 0.1498, 0.6659], ["Hf", 0.1174, 0.4451, 0.9253], ["O", 0.8337, 0.65, 0.9603], ["O", 0.142, 0.0148, 0.9065], ["Nb", 0.4428, 0.5621, 0.8664], ["N", 0.6486, 0.6355, 0.7984], ["O", 0.5353, 0.4468, 0.8526], ["N", 0.4984, 0.0257, 0.6698], ["N", 0.0094, 0.6464, 0.7667], ["Nb", 0.6177, 0.9463, 0.8711], ["Hf", 0.2566, 0.26, 0.823], ["Nb", 0.5052, 0.3271, 0.7479], ["O", 0.168, 0.3305, 0.9624], ["O", 0.0105, 0.4971, 0.6624], ["O", 0.1565, 0.8933, 0.8379], ["O", 0.6715, 0.3869, 0.7785], ["O", 0.8761, 0.8615, 0.8474], ["O", 0.3299, 0.6449, 0.9621], ["Hf", 0.4598, 0.5979, 0.7721], ["O", 0.9041, 0.3468, 0.7151], ["Hf", 0.7822, 0.2001, 0.8131], ["O", 0.1638, 0.3447, 0.7263], ["Hf", 0.7524, 0.8655, 0.812], ["N", 0.3628, 0.6562, 0.6676], ["O", 0.1404, 0.8582, 0.7224], ["Nb", 0.8332, 0.979, 0.6949], ["N", 0.9316, 0.8463, 0.7852], ["O", 0.0814, 0.5992, 0.8351], ["O", 0.6562, 0.8329, 0.9629], ["O", 0.7429, 0.4396, 0.9009], ["Hf", 0.2243, 0.7469, 0.7486], ["Hf", 0.5586, 0.2276, 0.8709], ["O", 0.1021, 0.1356, 0.8537], ["O", 0.004, 0.0186, 0.9627], ["Nb", 0.3142, 0.9874, 0.6929], ["Nb", 0.1574, 0.1437, 0.9372], ["N", 0.1469, 0.8192, 0.9594], ["O", 0.1548, 0.3419, 0.6648], ["N", 0.6879, 0.3456, 0.6649], ["O", 0.51, 0.5057, 0.9626], ["O", 0.1226, 0.19, 0.7871], ["N", 0.1084, 0.25, 0.908], ["N", 0.5302, 0.5142, 0.6688], ["N", 0.9609, 0.722, 0.8911], ["Nb", 0.0091, 0.6721, 0.9372], ["Nb", 0.3807, 0.0066, 0.8195], ["O", 0.9861, 0.2929, 0.8342], ["O", 0.9264, 0.3611, 0.783], ["O", 0.5492, 0.8487, 0.9123], ["O", 0.5822, 0.5814, 0.9071], ["O", 0.5132, 0.0058, 0.9629], ["Hf", 0.849, 0.4383, 0.7498], ["N", 0.7715, 0.0421, 0.8424], ["O", 0.3182, 0.138, 0.6672], ["N", 0.6659, 0.8328, 0.6663]]}, "definitions": "The barrier for holes is the channel's valence edge less the insulator's, and that for electrons is the insulator's conduction edge less the channel's. By our own rule, the glass's valence edge passes over one filled level for every 20 anions, which in oxides usually puts it 0.2 to 0.7 eV under the highest, and with nitrogen can put it further. Its conduction edge passes over up to as many empty levels that are spread over fewer than ten atoms.", "run_times": ["r²SCAN and HSE06 on the channel's crystal (8 atoms): 8 s on 16 vCPUs (Intel Xeon).", "melt, quench and vibrations of the glass with PET-MAD, 6 runs (105 atoms): 1,470 to 2,579 s each on 4 vCPUs (AMD EPYC).", "r²SCAN relaxation of the glass in the DFT code, 6 runs (105 atoms): 339 to 1,140 s each on 16 vCPUs (AMD EPYC, Intel Xeon).", "levels of the glass in the DFT code, once with HSE06 and twice with dielectric-dependent PBE0, 6 runs (105 atoms): 449 to 666 s each on 16 vCPUs (AMD EPYC, Intel Xeon).", "melt and quench of the insulator on the channel with PET-MAD, 10 runs (274 atoms): 1,014 to 1,806 s each on 16 vCPUs (AMD EPYC, Intel Xeon).", "r²SCAN relaxation of the stack in the DFT code, 10 runs (370 atoms): 288 to 657 s each on 16 vCPUs (AMD EPYC, Intel Xeon)."]}